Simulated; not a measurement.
{"step": "AlF* → Al* + F*", "face": "NiAl(100)", "about": "Part of a network of reactions for the thermal atomic layer deposition of NiAl on itself. The slab was cut from the crystal at rev-vdW-DF2's lattice (a = 2.881 Å), and is 8.6 Å thick, with its lowest 57% of atoms held and Al outermost. In rev-vdW-DF2 its surface energy is 26% above that of the lowest face that was tried, (110), at chemical potentials midway between those of the film's equilibria with its two neighbouring solids. In rev-vdW-DF2's tests of this slab with Cl, CO and an adatom, a finer k-mesh than the energies' moved an energy of adsorption by up to 0.02 eV (1.4%), a wider cell (where the site was the same) by 0.007 eV (0.4%), and more held layers by 0.03 eV (1.9%), where the percentages are of those energies' mean size.", "method": "Plane-wave PAW DFT in our DFT code. rev-vdW-DF2 made the structures and vibrations, from starts that learned potentials proposed, and r²SCAN+rVV10, optB88-vdW and RPBE are single points on those structures. optB88-vdW is close kin to rev-vdW-DF2, so their agreement shows little, and RPBE has no dispersion, so it binds large fragments too weakly. A star marks what is adsorbed. Each fragment is alone in its cell on a clean face, where a film that grows is crowded and rough. Energies are electronic, with no zero-point energy unless they say so. The slab is Al48Ni36, with its lowest 48 atoms held, in a cell of 1.00 nm² by 22.5 Å, with a dipole correction. Its k-mesh is 2×2 shifted for structures and 3×3 shifted for energies, which are extrapolated from a Gaussian smearing of 0.2 eV. Each energy had a search for lower electronic states. rev-vdW-DF2's also tested for a magnet, and the other methods have spin only where it found one. Wavenumbers are with the slab held still, so by the reduced mass the stretch of a bond to one of its atoms is too low, by up to about half where that atom is much the lighter. Reactants and products are each at their lowest found, and apart, from runs that aren't among those timed here. Free molecules and solids were relaxed in rev-vdW-DF2 too, in cells and meshes of their own, and each method has one cutoff for them and the slab. Atoms count as bonded within 1.22 times the sum of their covalent radii plus 0.1 Å, and hollows of different stacking aren't told apart.", "search": "The learned potential PET-MAD began 18 scans and 40 guesses with the bonds half made, and refined the lowest, which it also tried at 24 other places. Another learned potential climbed from 32 copies of the lowest tops. DFT tried 2 of the lowest paths, and a lower one may exist. Moves between sites and conformers are taken to be faster than the step. One calculator jumped between all these structures, which is the likely cause of any warning on its trajectory's energy.", "known_errors": ["Against 15 barriers of small molecules on Ru, Rh, Ir and NiAl, derived from measurements (three are those of functionals that match molecular beams, one of them RPBE), the mean absolute error was 0.41 eV (46% of the mean size) in rev-vdW-DF2, 0.50 (55%) in r²SCAN+rVV10, 0.35 (39%) in optB88-vdW and 0.16 (18%) in RPBE. On average rev-vdW-DF2 put the 7 from the gas 0.56 eV (77%) too low, the 5 splittings on the surface 0.29 eV (31%) too low and the 3 recombinations 0.28 eV (22%) too high. In rev-vdW-DF2, 29 differences between them of over 0.2 eV (0.87 on average) were 58% off, and 86% had the right sign. So rev-vdW-DF2 missed our pass mark (0.2 eV and 25%, with differences under 50% off and 85% right in sign). RPBE met it. Trends between faces are barely tested. No measured case had a halogen, a precursor or a large ligand, or was on Mo or a silicide.", "In all 26 whole reactions that were checked against tabulated enthalpies (of metal halides, carbonyls and RuO₄), all four methods put the way from the gaseous precursor to the film too far uphill, by a mean 1.6 to 1.9 eV a molecule (47% to 57% of the mean size). Their spread doesn't show this error, and how it's shared among the steps is unknown.", "A random 162 steps were searched again on PET-MAD alone, about three times as hard and from another seed. In rev-vdW-DF2 its top was over 0.1 eV lower (about 14% of a typical barrier) in 24, and that much higher in 11. Only 10 of the lower ones were converged saddles that lead to the products, and those were at most 0.5 eV lower.", "As a test of the program alone, VASP made r²SCAN+rVV10 single points on the same structures for 1099 steps of smaller fragments without spin. Its barriers differed from our DFT code's by a mean 0.004 eV (0.6% of their mean size), and by at most 0.03."], "outcome": "The top is a saddle that was converged on DFT's forces, with a negative curvature along its mode. DFT relaxations from its two sides gave the structures before and after it. Those could stop at 0.05 eV/Å, so either may be a shelf and no true minimum.", "top_above_the_reactants_eV": {"rev-vdW-DF2": 0.57, "r²SCAN+rVV10": 0.63, "optB88-vdW": 0.56, "RPBE": 0.78, "range": "0.22 eV, 35% of their mean size (0.07 eV without RPBE)"}, "top_above_the_free_molecule_eV": {"rev-vdW-DF2": -1.87, "r²SCAN+rVV10": -2.25, "optB88-vdW": -1.87, "RPBE": -1.56, "range": "0.69 eV, 37% of their mean size (0.38 eV without RPBE)", "signs": "agree"}, "reaction_energy_eV": {"rev-vdW-DF2": -0.28, "r²SCAN+rVV10": -0.37, "optB88-vdW": -0.29, "RPBE": -0.13, "range": "0.24 eV, 90% of their mean size (0.09 eV without RPBE)", "signs": "agree"}, "rates": {"about": "By transition-state theory, at kT/h over the highest in free energy of the top and the two sides, with no tunnelling, diffusion or count of equivalent paths. Where two fragments meet, a constant is per site, and is to be multiplied by both coverages. The adsorbate's atoms vibrate harmonically on a rigid slab, with imaginary modes and those under 50 cm⁻¹ raised to that, which understates the entropy of what is loosely bound.", "°C": [200, 300, 400], "forward": {"rev-vdW-DF2_zero_point_change_to_the_top_eV": -0.02, "rev-vdW-DF2_prefactor_over_the_top_at_300_°C_per_s": "1.7e+12", "log10_rate_constant_per_s": {"rev-vdW-DF2": [6.3, 7.4, 8.1], "r²SCAN+rVV10": [5.7, 6.8, 7.6], "optB88-vdW": [6.4, 7.5, 8.2], "RPBE": [4.1, 5.5, 6.6], "range": [2.3, 2.0, 1.6], "range_without_RPBE": [0.7, 0.7, 0.6]}}, "backward": {"rev-vdW-DF2_zero_point_change_to_the_top_eV": -0.01, "rev-vdW-DF2_prefactor_over_the_top_at_300_°C_per_s": "2.7e+12", "log10_rate_constant_per_s": {"rev-vdW-DF2": [3.5, 5.1, 6.2], "r²SCAN+rVV10": [1.9, 3.7, 5.0], "optB88-vdW": [3.5, 5.0, 6.2], "RPBE": [2.9, 4.6, 5.7], "range": [1.6, 1.4, 1.2], "range_without_RPBE": [1.6, 1.4, 1.2]}}, "from_the_gas": {"about": "Of an ideal gas that is trapped at every collision, and then either leaves or takes this step, on 15 sites a nm².", "collisions_per_site_and_s_at_10_Pa": [12000.0, 11000.0, 10000.0], "log10_chance_per_collision": {"rev-vdW-DF2": [0.0, 0.0, 0.0], "r²SCAN+rVV10": [0.0, 0.0, 0.0], "optB88-vdW": [0.0, 0.0, 0.0], "RPBE": [0.0, 0.0, 0.0], "range": [0.0, 0.0, 0.0], "range_without_RPBE": [0.0, 0.0, 0.0]}}}, "in_rev-vdW-DF2": {"apart": {"AlF*": "Al to 4 Al", "Al*": "Al to 4 Al", "F*": "F to 1 Al"}, "along_the_path": {"before": {"eV_against_the_top_on_the_structures_mesh": -0.24, "parting_Al1–F2_Å": 1.93, "bonded": "Al to 4 Al; F to 1 Al"}, "top": {"eV_against_the_top_on_the_structures_mesh": 0.0, "parting_Al1–F2_Å": 3.09, "bonded": "Al to 4 Al; F to 1 Al"}, "after": {"eV_against_the_top_on_the_structures_mesh": -0.72, "parting_Al1–F2_Å": 4.56, "bonded": "Al to 4 Al; F to 1 Al"}}, "at_the_top": {"bonds_to_the_slab_Å": {"Al1–Al(s)": [2.56, 2.62, 2.63, 2.82], "F2–Al(s)": [1.74]}, "bader_charge_e": -0.83, "bader_charges_e": {"Al1": 0.1, "F2": -0.93}, "work_function_eV": {"clean": 4.22, "with_it": 4.46}, "largest_move_of_a_slab_atom_Å": 0.14, "wavenumbers_cm-1": "70i 111 187 202 230 492", "structure_Å": "Al1 0.00 0.00 1.77; F2 -2.96 -0.89 1.66; Al(s) -0.67 1.93 0.12; Al(s) 1.84 0.38 0.02; Al(s) -2.26 -0.43 0.14; Al(s) 0.13 -2.02 0.09"}}, "notes": ["No barrier was sought between the gas and its adsorbed state."], "run_times": ["a search for a fragment's poses with the learned potential PET-MAD (86 atoms): 70 s on 16 vCPUs (AMD EPYC).", "a search for a step's saddles with the learned potential PET-MAD (86 atoms): 723 s on 16 vCPUs (AMD EPYC).", "rev-vdW-DF2 search for a saddle and its ends in our DFT code, with the learned potential PET-MAD choosing the steps, 2 runs (86 atoms): 357 to 382 s each on 16 vCPUs (AMD EPYC).", "rev-vdW-DF2 relaxation of a slab in our DFT code (84 atoms): 53 s on 16 vCPUs (Intel Xeon).", "rev-vdW-DF2 single point on a slab in our DFT code, with a search for lower electronic states, 3 runs (84 to 86 atoms): 33 to 247 s each on 16 vCPUs (AMD EPYC, Intel Xeon).", "r²SCAN+rVV10 single point on a slab in our DFT code, with a search for lower electronic states, 2 runs (84 to 86 atoms): 131 to 174 s each on 16 vCPUs (AMD EPYC).", "optB88-vdW single point on a slab in our DFT code, with a search for lower electronic states, 2 runs (84 to 86 atoms): 44 to 49 s each on 16 vCPUs (AMD EPYC).", "RPBE single point on a slab in our DFT code, with a search for lower electronic states, 2 runs (84 to 86 atoms): 23 to 25 s each on 16 vCPUs (AMD EPYC).", "searches for saddles and their ends with a learned potential, and not DFT (86 atoms): 14 s on one shared H100.", "rev-vdW-DF2 force constants of an adsorbate by finite differences in our DFT code (86 atoms): 230 s on 16 vCPUs (Intel Xeon)."]}